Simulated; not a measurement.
{"formula": "Ti2RhAu6", "space_group": "C2/m", "property": "electric field gradients and quadrupole couplings", "method": {"name": "r²SCAN", "program": "dft", "known_error": "These runs use the DFT code's usual PAW data, as the ground state did."}, "notes": ["The gradients are for atoms at rest. Vzz is the tensor's principal value of largest size. A coupling is the size of eQVzz/h, for the isotope's tabulated quadrupole moment Q (Stone, IAEA, INDC(NDS)-0833, 2021). A site's number counts its element's sites in the structure's order.", "Spin–orbit coupling is left out, which can move the gradients at and beside Au. In our tests it moved some heavy elements' by next to nothing, and Bi's in Bi₂Se₃ by over half.", "The gradients are those of the magnetic state, whose order, uneven filling of the orbitals or slight distortion can give a site a gradient or an asymmetry that the structure's symmetry forbids. Where it makes a site's atoms differ, the largest is given. An NQR line leaves out the hyperfine field of that order, which would split it."], "caution": "Some of these results are doubtful; see the notes after them.", "values": {"sites": {"Ti": {"Vzz_1e21_V_per_m2": 0.35, "asymmetry": 0.89, "isotope": "49Ti", "quadrupole_coupling_size_MHz": 2.07, "highest_NQR_line_MHz": 0.407}, "Rh": {"Vzz_1e21_V_per_m2": -8.28, "asymmetry": 0.42}, "Au1": {"Vzz_1e21_V_per_m2": 8.77, "asymmetry": 0.98, "isotope": "197Au", "quadrupole_coupling_size_MHz": 116, "highest_NQR_line_MHz": 66.6}, "Au2": {"Vzz_1e21_V_per_m2": -8.82, "asymmetry": 0.47, "Vzz_axis": "at 47° to its shortest bond (to Au)", "isotope": "197Au", "quadrupole_coupling_size_MHz": 117, "highest_NQR_line_MHz": 60.4}, "Au3": {"Vzz_1e21_V_per_m2": 5.53, "asymmetry": 1.0, "isotope": "197Au", "quadrupole_coupling_size_MHz": 73.2, "highest_NQR_line_MHz": 42.2}}}, "structure": {"cell": {"a": 12.732, "b": 3.793, "c": 6.602, "beta": 110.77}, "sites": [["Ti", "4i", 0.4451, 0, 0.6949], ["Rh", "2a", 0, 0, 0], ["Au", "4i", 0.1026, 0, 0.659], ["Au", "4i", 0.2189, 0, 0.3361], ["Au", "4i", 0.3392, 0, 0.0028]], "relaxed_in": "r²SCAN", "starting_structure": "a calculated one from the Alexandria database"}, "ground_state": {"method": "r²SCAN", "program": "dft", "energy_above_hull_meV_per_atom": 53, "magnetic_order": "ferromagnetic", "kind_of_order_is_decided_in_this_method": false}, "notes_on_the_results": {"notes": ["By Löwdin's projections in the DFT code, Au1's d orbitals hold 9.65 electrons, and dxy + dx²−y² − (dxz + dyz)/2 − dz² is +0.02, with z along the axis of Vzz; Au2's d orbitals hold 9.66 electrons, and dxy + dx²−y² − (dxz + dyz)/2 − dz² is +0.01, with z along the axis of Vzz; Au3's d orbitals hold 9.67 electrons, and dxy + dx²−y² − (dxz + dyz)/2 − dz² is +0.03, with z along the axis of Vzz. These counts move charge from anions to cations, so they compare only between sites with like neighbours, and to about 0.03 electron. A positive imbalance makes Vzz more positive, but uneven p orbitals, which aren't counted, often outweigh it.", "The gradient at Au1, Au2 and Au3 is less sure than the known error says. Those of linear gold(I) were 11 to 38% too small, and those of square-planar gold(III) up to 1.9 mm/s off, most of all where the measured one is near zero.", "At Ti and Rh, a coarser mesh of k-points may change the gradient by up to a quarter, or by 0.04 × 10²¹ V/m² where it is small.", "Where the asymmetry is near 1, Vzz's sign and axis say little.", "The remaining notes are on the crystal's structure and ground state.", "DFT often gives a metal weak moments that the real one lacks, so this one's may not be real."]}, "run_times": {"this_property": ["r²SCAN single point with electric field gradients (9 atoms, 3,000 k-points, spin-polarised): 5.9 min on 16 vCPUs (Intel Xeon).", "r²SCAN single point with electric field gradients on a coarser k-mesh as a check (9 atoms, 1,440 k-points, spin-polarised): 3.0 min on 16 vCPUs (Intel Xeon).", "r²SCAN single point (9 atoms, 648 k-points, spin-polarised): 74 s on 16 vCPUs (AMD EPYC).", "Together these used 2.7 vCPU-hours."]}}